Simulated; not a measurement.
{"formula": "La12MgNi6", "space_group": "Im-3", "property": "Bader charges", "method": {"name": "r²SCAN, with Bader's analysis of the density", "program": "our DFT code", "known_error": "In our tests on over 100 crystals, our DFT code's and VASP's mean charges of an element differed by 0.01 e in the median, and by about 0.3 e at most, in perchlorates, where our DFT code's match a calculation with all the electrons."}, "notes": ["A Bader charge is not an oxidation state: in a salt it's usually smaller, and in an alloy it also counts how the atoms share the space.", "Our own script averages the atoms' charges, and gives any maximum of the density on a bond between two like atoms of a non-metal or metalloid to those atoms.", "Electrons between the atoms, as in an electride, count as an atom's unless the density has a maximum there."], "values": {"mean_charges_e": {"La": 0.81, "Mg": -0.99, "Ni": -1.36}, "mean_basin_volumes_Å3": {"La": 29.8, "Mg": 37.6, "Ni": 23.0}, "electrons_outside_the_atoms_per_formula_unit": 0.52}, "structure": {"cell": {"a": 10.255}, "sites": [["La", "24g", 0, 0.1839, 0.3131], ["Mg", "2a", 0, 0, 0], ["Ni", "12e", 0.1249, 0, 0.5]], "relaxed_in": "r²SCAN", "starting_structure": "a calculated one from the Alexandria database"}, "ground_state": {"method": "r²SCAN", "program": "our DFT code", "energy_above_hull_meV_per_atom": 0, "magnetic_order": "none"}, "notes_on_the_results": {"notes": ["The density has maxima away from the nuclei, whose 0.52 electrons per formula unit belong to no atom."]}, "run_times": {"this_property": ["Our DFT code, r²SCAN single point with Bader charges (19 atoms, 6×6×6 k-mesh): 15 s on 16 vCPUs (AMD EPYC)."]}}